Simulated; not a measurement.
{"formula": "CrCmOTe2", "space_group": "C2/m", "property": "band gap", "method": {"name": "HSE06, without phonons or spin–orbit coupling", "program": "dft", "known_error": "In our tests HSE06 left no gap in two magnets that are measured to have one of about 1 eV or more."}, "notes": ["The calculation keeps the crystal's symmetry, so it could miss a gap that needs orbitals or charges to order, or atoms to pair.", "The remaining notes are on the crystal's structure and ground state.", "Nearly all the compounds of Cm from which the hull is built are copies of like elements' compounds, so a missing competing phase is likelier than usual.", "r²SCAN can give a metal moments that are too large, or that the real one lacks, and can choose the wrong order."], "values": {"band_gap_eV": 0.0}, "structure": {"cell": {"a": 12.052, "b": 4.044, "c": 8.942, "beta": 92.52}, "sites": [["Cr", "2a", 0, 0, 0], ["Cr", "2d", 0, 0.5, 0.5], ["Cm", "4i", 0.2183, 0, 0.3317], ["O", "4i", 0.3344, 0, 0.5503], ["Te", "4i", 0.0541, 0, 0.7048], ["Te", "4i", 0.3547, 0, 0.9571]], "relaxed_in": "r²SCAN", "starting_structure": "a guess, made by putting other elements into another crystal's structure, with its cell estimated from like compounds, by learned potentials and a fit to DFT's volumes"}, "ground_state": {"method": "r²SCAN", "program": "dft", "energy_above_hull_meV_per_atom": 78, "band_gap_eV": 0.0, "band_gap_with_spin_orbit_eV": 0.0, "magnetic_order": "antiferromagnetic"}, "run_times": {"this_property": ["HSE06 single point with band energies, 4 runs (20 atoms, 36 k-points, bands at 5 k-points, spin-polarised): 23 min to 8.3 h each on 32 vCPUs (Intel Xeon), summing to 11 h.", "PBEsol+U single point, 7 runs (20 atoms, 6 k-points, spin-polarised): 11 to 24 s each on 4 vCPUs, summing to 2.3 min.", "PBEsol+U search for the lowest filling of the orbitals (20 atoms, 6 k-points, spin-polarised, light settings): 69 s on 4 vCPUs (Intel Xeon).", "Together these used 352 vCPU-hours."]}}